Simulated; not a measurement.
{"film": "Mo3Si", "face": "Mo₃Si(110)", "precursor": "MoCl4", "co_reactants": ["SiH4"], "about": "A calculated cycle of thermal atomic layer deposition (ALD), in growth on one face of the film itself, so it says nothing of nucleation on another material. Its values are calculated, and use a measurement only where they say so. The precursor and the process may never have been tried, and volatility wasn't calculated. * marks an adsorbed species, (g) a gas and (s) a solid. Formulas show which atoms are joined, and no multiple bonds.", "caveat": "In rev-vdW-DF2's tests of this slab with Cl, CO and an adatom, a finer k-mesh than the energies' moved an energy of adsorption by up to 0.008 eV (0.5%), a wider cell (where the site was the same) by 0.005 eV (0.3%), and more held layers by 0.05 eV (3.1%), where the percentages are of those energies' mean size.", "series": ["Thermal ALD on Mo₃Si(110) with SiH4, in which the metal's precursor changes", "Thermal ALD on Mo₃Si(110) from MoCl4, in which the co-reactant changes", "Thermal ALD from MoCl4 and SiH4, in which the film or its face changes"], "conditions": "MoCl4 at 10 Pa for 2 s, then SiH4 at 100 Pa for 10 s, each followed by 5 s in vacuum. Single MoCl4 units are in equilibrium with larger molecules, which are taken to land as such units with no barrier.", "method": {"slab": "The slab was cut from the crystal at rev-vdW-DF2's lattice (a = 4.891 Å), and is 6.7 Å thick, with its lowest 44% of atoms held and Si outermost. In rev-vdW-DF2 it had the lowest surface energy of 15 endings of 5 low-index faces that aren't polar, each in its smallest cell, at chemical potentials midway between those of the film's equilibria with its two neighbouring solids.", "dft": "Plane-wave PAW DFT in our DFT code. Each adsorbed fragment and each step was calculated alone on a slab about 11 to 14 Å wide. Learned potentials proposed poses and paths, and rev-vdW-DF2 gave the structures and the adsorbates' harmonic vibrations. r²SCAN+rVV10, optB88-vdW and RPBE are single points on those. optB88-vdW is close kin to rev-vdW-DF2, so their agreement shows little. RPBE has no dispersion, and can leave a molecule unbound on those structures, which acts as a false barrier to its landing, so its kinetics means little for bulky precursors.", "network": "The steps were listed by rule: the loss of each ligand, the scissions of small fragments, chosen transfers of H and of ligands, and the ways to volatile products. A step outside that list may be faster. A metal complex or silane that any of our cycles doses is taken only in the pose in which it lands, even where a step makes it on the face. Some have a form that is lower by 0.2 to about 2 eV, so such a step can be far too slow.", "rates": "Harmonic transition-state theory, on the adsorbates' own modes less a saddle's lowest, with those under 50 cm⁻¹ raised to that, and ideal gases with their full entropy. There's no tunnelling, and equivalent paths count once. Diffusion and a molecule's landing in its adsorbed state are assumed to have no barrier. An atom joins or leaves a solid, with no barrier, as a bare adatom. On a flat face a lone one usually lies well above the solid, so the last ligand may leave more easily at a real step or island. A metal atom can also do so with one of the face's O, as at a kink, and in a further run with one halogen. Either can give etching, which may or may not be real. Where DFT's layers of a compound film's own elements, or of Al or Zn, gather into islands, atoms also pass straight between those and the solids, which can speed etching as well as growth, though a step's values are a lone adatom's. Other atoms first have to leave theirs.", "simulation": "Our own mean-field rate equations, with 15 sites a nm² and nothing fitted to measurements, ran from the clean face for up to 100 cycles. Residues can go on building up for thousands, so even a growth that isn't marked as still changing may later fall, or stop. By-products never return, one with a metal, Si or B but no C or H leaves no faster than its vapour pressure in that functional allows (where it isn't also a reactant, and the calculated solids and 100 Pa of O2 can make it up; RPBE's is often many powers of ten above the others', and can give false etching), and the face keeps its structure. In a cycle, residues stay on top and block the face, and a solid that their chemical potentials favour is only noted. The precursor was also run by itself, on the steps that all its cycles on this face share, and once more with its metal's carbides, nitrides, oxides and phosphides free to grow and one atomic layer of the film within reach. Any carbon of its own can also become graphite, with no barrier, in a third such run, and in no other. In those three its own O, and its N except on a nitride, are crowded as its other fragments are. No other solid has a surface of its own, so the model can miss the growth of an oxide that ends a real window. The cycles ended sooner only where they repeated exactly, or were very slow to integrate. Any others are marked as still changing if their deposit varied by over 5% plus 0.005 atoms a nm² in the last 30, unless they swing. A swing's mean can depend on the time steps. The metal and each calculated compound of the film's two elements can grow, with no barrier to nucleation or to mixing, though a bare metal atom reaches a compound only through its pure solid, and one atomic layer of the earlier film can react in each cycle, or in the whole of a reactant's run by itself. Many windows rest on that depth. Si or B that nothing takes up stays adsorbed, so its dose limits itself by assumption. Bare foreign adatoms that are under 1e-20 a site name no solid, unless the face also holds islands of them, or bare carbon chains.", "crowding": "A fragment's binding weakens as in DFT's layers of it, or of one with the same two or more atoms other than H, and steeply beyond the densest, which a small cell can make too sharp for a large ligand. Any other, and NH3, is raised by the layer's spreading pressure times its van der Waals footprint, and if it's volatile by at most its binding. Any attraction in DFT's layers is left out, unless single atoms gather into islands. A gas with a calculated vapour pressure counts as volatile above 1e-4 Pa, a sharp switch that can itself start or stop the growth. Only this cycle's own layers lend their curves, so another cycle on this face may crowd the same fragment differently. A molecule that may lie on top of the layer takes almost no room, so one that evaporates slowly can pile up past a layer. A metal complex's saddle is raised as its reactants are, and any other by the mean of its two sides. There are no hydrogen bonds between unlike species, so NH3 and H2O are hindered too much. In 5678 of our rev-vdW-DF2 calculations of a fragment or a saddle in a layer of another, made after this rule was chosen, the mean rise was 0.52 eV, and 0.80 eV by this rule, whose mean error was 0.50 eV (77% of the rises' mean size). 40% of those layers were of O, CO, Cl or F, and 75% on pure metals. A full layer can jam, since a step's products need their whole size in it, which can give a false lack of growth. Growth can be very sensitive to those sizes: making one residue 7% smaller cut one cycle's a hundredfold, and giving fragments that differ only in H their own sizes, in place of one, moved some onsets by over 200 K, in several functionals alike. The model also assumes that H crowds only H, that bare metal atoms crowd only each other, that a co-reactant's own O, N, halogen, Si, B, Al or Zn species crowd only each other (but for O beside a halide or oxide precursor), and that all the rest crowd each other. In DFT's layers those groups do crowd each other. The assumption stands in for a real layer's defects and for reactions on top of it, so the groups' amounts can add up to more than a real face holds. One further run has a single group."}, "checks_against_measurements": ["This model missed our pass mark against published processes (70% of each outcome right, and temperatures within 50 K, better than guessing their median and 75% in order). So did an earlier version, whose cases guided its changes. It ran at its own doses, on flat faces, and is fitted to no case, but wasn't built blind to any. Growth counted, self-limited or not, at any temperature that the paper tried, unless one foreign solid stayed favoured. The figures are rev-vdW-DF2's. Its new cases are too few for a pass. Of 6 processes that grew the metal, it grew it in 3, but all of those are just old cases with one more dose. In 6 that grew an oxide or a nitride, it grew no metal, but nothing else either. For 7 precursors, its temperatures of decomposition were a mean 219 K from the published ones (42% of the absolute temperature; +162 K with its sign), or 120 K (23%; +40 K) if their carbon can become graphite, against 85 K for guessing their median. Many of the published ones are only upper bounds, and one is disputed. On the old cases, which are no test of the changes, it grew the metal in 19 of the 24 that did (RPBE in 4, and rev-vdW-DF2 in 2 if every adsorbate crowds every other), and wrongly in 3 of the 11 that didn't. It was off by 78 K (16%; +58 K) in 18 lowest reported temperatures of growth, against 47 K for guessing, and by 267 K (50%; +255 K) in 8 of decomposition, or 126 K (24%; +37 K) with graphite, against 86 K. Temperatures outside 50 to 650 °C count as those ends, and without graphite 9 of the 15 precursors didn't decompose below 650 °C. Most of the processes that grew the metal burn the ligands of Ru, Rh or Ir, and none confirms the model's growth from a chloride, or of a silicide or an aluminide.", "Against the tabulated enthalpies of 26 whole reactions of 12 precursors (halides, carbonyls and RuO₄), for each molecule of precursor, the mean absolute error was 1.57 eV (47% of the mean size) in rev-vdW-DF2, 1.59 (47%) in r²SCAN+rVV10, 1.94 (57%) in optB88-vdW and 1.76 (52%) in RPBE. Every one was too far uphill in every method, so the methods' spread doesn't show this error. VASP repeated three of them in all but RPBE, and was a further 0.05 to 0.36 eV uphill (2% to 13% of the error). In rev-vdW-DF2, 93 differences between them of over 0.3 eV (5.1 on average) were 15% off, and 95% had the right sign. So rev-vdW-DF2 missed our pass mark (0.5 eV and 15%). For 3 that burn two precursors' ligands, the mean absolute error was 5.53 eV (8.9% of the mean size) in rev-vdW-DF2, 4.46 (7.1%) in r²SCAN+rVV10, 5.67 (9.1%) in optB88-vdW and 4.88 (7.8%) in RPBE. So rev-vdW-DF2 missed our pass mark (the same).", "Against 15 barriers of small molecules on Ru, Rh, Ir and NiAl, derived from measurements (three are those of functionals that match molecular beams, one of them RPBE), the mean absolute error was 0.41 eV (46% of the mean size) in rev-vdW-DF2, 0.50 (55%) in r²SCAN+rVV10, 0.35 (39%) in optB88-vdW and 0.16 (18%) in RPBE. On average rev-vdW-DF2 put the 7 from the gas 0.56 eV (77%) too low, the 5 splittings on the surface 0.29 eV (31%) too low and the 3 recombinations 0.28 eV (22%) too high. In rev-vdW-DF2, 29 differences between them of over 0.2 eV (0.87 on average) were 58% off, and 86% had the right sign. So rev-vdW-DF2 missed our pass mark (0.2 eV and 25%, with differences under 50% off and 85% right in sign). RPBE met it. Trends between faces are barely tested. No measured case had a halogen, a precursor or a large ligand, or was on Mo or a silicide.", "Against 9 binding energies of H, O and small molecules on Ru, Rh and Ir, derived from measurements, the mean absolute error was 0.33 eV (29% of the mean size) in rev-vdW-DF2, 0.49 (43%) in r²SCAN+rVV10, 0.33 (29%) in optB88-vdW and 0.29 (25%) in RPBE. In rev-vdW-DF2, all of them were too strong. RPBE's error is mostly that of NH₃ and two alkanes, which it binds too weakly or not at all. In rev-vdW-DF2, 7 differences between them of over 0.2 eV (0.61 on average) were 25% off, and 100% had the right sign. So rev-vdW-DF2 missed our pass mark (0.2 eV and 25%, with differences under 50% off and 85% right in sign). Trends between faces are barely tested. No measured case had a halogen, a precursor or a large ligand, or was on Mo or a compound."], "this_network": {"fragments": 25, "steps": {"with a saddle": 31, "with no saddle on their lowest proposed path": 1, "with an estimated top": 1, "dropped, since a fragment of theirs falls apart by itself": 1}, "layers": 7}, "how_steps_are_given": "Each functional's list is the reaction energy and the barrier (electronic, in eV), and log10 of the rate constant per second at 200, 300 and 400 °C. All are for the bare face, and count from reactants that lie apart, so crowding changes them. A rate is the constant times each reactant's coverage, and a landing's is for one site at its dose's pressure. The bonds and the prefactor are rev-vdW-DF2's, and the prefactor goes with the electronic barrier at 300 °C. The lists of fastest steps rank only scissions, chosen transfers and desorption, and not additions or most other reverse steps, which may be faster.", "cycle": {"simulation": "rev-vdW-DF2's at 250 °C", "outcome": "self-limited growth, off the film's composition; a dose converts or removes nearly all of the main solid within reach, so the amounts may depend on that assumed depth", "its last cycle's balance for each Mo atom, to two figures, without traces but with side reactions, which an endless supply of gas can make huge": "MoCl4(g) + 3.3 SiH4(g) → MoSi2(s) + 0.72 SiCl4(g) + 0.53 SiCl2(g) + 6.5 H2(g)", "route": "One closed route along that cycle's net flows, for one unit of MoSi2. Others run beside it, so its net reaction needn't be the balance.", "net": {"reaction": "MoCl4(g) + 3 SiH4(g) → MoSi2(s) + SiCl4(g) + 6 H2(g)", "electronic energy, and free energy at 200, 300 and 400 °C with each gas at 1 bar, in eV": {"rev-vdW-DF2": [-4.5, -5.79, -6.02, -6.27], "r²SCAN+rVV10": [-4.33, -5.62, -5.85, -6.1], "optB88-vdW": [-3.83, -5.12, -5.35, -5.6], "RPBE": [-3.46, -4.74, -4.98, -5.23]}, "agreement": "The functionals agree on the sign at 300 °C, where they differ by up to 1.04 eV, or 19% of its mean size.", "by_other_methods": {"about": "Enthalpy at 298 K, partly from measurement. The gases and the solid's free atoms are in each method, in Gaussians, with rev-vdW-DF2's vibrations. The atoms condense by their elements' measured enthalpies of sublimation (CRC Handbook, 2000), and a compound forms from its elements in rev-vdW-DF2. It has no spin–orbit coupling, whose lowering of a heavy atom would put deposition further downhill. No rate or simulation uses it. Against the tabulated enthalpies of 12 reductions of gaseous halides and oxides by H₂, the mean absolute error was 0.46 eV (20% of the mean size) in ωB97M-V, 0.55 (23%) in ωB97M(2) and 0.35 (15%) in CCSD(T). So ωB97M-V missed our pass mark (0.5 eV and 15%). On the 26 reactions by which the slabs' methods were checked, the mean absolute error was 0.72 eV (21% of the mean size) in ωB97M-V, 0.85 (25%) in ωB97M(2) and 0.32 (9.4%) in CCSD(T). On the 3 that burn ligands, the mean absolute error was 1.68 eV (2.7% of the mean size) in ωB97M-V, 1.68 (2.7%) in ωB97M(2) and 0.32 (2.1%) in CCSD(T) (on the 1 that gave a value). No scored case had Rh or Ir.", "enthalpy_at_25_°C_eV": {"CCSD(T)": -5.77, "ωB97M-V": -5.51, "ωB97M(2)": -5.28}}}, "doses": [{"dose": "MoCl4", "sum": "MoCl4(g) + Si* → Mo(s) + SiCl4(g)", "steps": [{"step": "MoCl4(g) → MoCl4*", "rev-vdW-DF2": [-3.28, 0.0, 3.7, 3.7, 3.6], "r²SCAN+rVV10": [-2.98, 0.0, 3.7, 3.7, 3.6], "optB88-vdW": [-3.21, 0.0, 3.7, 3.7, 3.6], "RPBE": [-1.45, 0.0, 3.7, 3.7, 3.6]}, {"step": "MoCl4* → MoCl3* + Cl*, with no saddle by assumption", "note": "Many starts of MoCl4* fell apart as they relaxed on the learned potential PET-MAD, so the simulation lets it split and rejoin with no saddle, beside any path that has one. DFT didn't test that.", "reaction_energy_eV": {"rev-vdW-DF2": -0.46, "r²SCAN+rVV10": -0.47, "optB88-vdW": -0.4, "RPBE": -0.43}}, {"step": "MoCl3* → MoCl2* + Cl*", "note": "Its lowest proposed path had no saddle. Any further barrier is the height of a pose on that path over the lowest one.", "rev-vdW-DF2": [0.0, 0.2, 11.2, 11.7, 12.0], "r²SCAN+rVV10": [-0.02, 0.22, 11.0, 11.5, 11.9], "optB88-vdW": [0.01, 0.2, 11.2, 11.7, 12.0], "RPBE": [-0.05, 0.2, 11.2, 11.6, 12.0], "log10_prefactor": 13.4}, {"step": "MoCl2* → MoCl* + Cl*", "rev-vdW-DF2": [0.21, 0.35, 9.5, 10.2, 10.6], "r²SCAN+rVV10": [0.24, 0.43, 8.7, 9.4, 10.0], "optB88-vdW": [0.21, 0.33, 9.7, 10.3, 10.8], "RPBE": [-0.05, 0.15, 11.7, 11.9, 12.1], "bonds_at_the_saddle": "Mo–Cl 4.00 Å", "log10_prefactor": 13.2}, {"step": "MoCl* → Mo* + Cl*", "rev-vdW-DF2": [0.91, 0.98, 1.8, 3.6, 4.9], "r²SCAN+rVV10": [1.0, 1.1, 0.5, 2.6, 4.0], "optB88-vdW": [0.93, 0.98, 1.8, 3.6, 4.9], "RPBE": [1.07, 1.15, 0.0, 2.1, 3.6], "bonds_at_the_saddle": "Mo–Cl 4.04 Å", "log10_prefactor": 12.3}, {"step": "Cl* + Si* → SiCl*", "rev-vdW-DF2": [0.14, 0.37, 8.5, 9.2, 9.6], "r²SCAN+rVV10": [0.07, 0.43, 7.8, 8.7, 9.2], "optB88-vdW": [0.07, 0.35, 8.7, 9.4, 9.8], "RPBE": [-0.12, 0.26, 9.6, 10.1, 10.5], "bonds_at_the_saddle": "Si–Cl 2.30 Å", "log10_prefactor": 12.5}, {"step": "SiCl* + Cl* → SiCl2*", "rev-vdW-DF2": [-0.01, 0.41, 8.0, 8.8, 9.3], "r²SCAN+rVV10": [0.02, 0.48, 7.3, 8.2, 8.8], "optB88-vdW": [-0.05, 0.39, 8.2, 9.0, 9.5], "RPBE": [0.03, 0.33, 8.8, 9.5, 9.9], "bonds_at_the_saddle": "Cl–Si 2.25 Å", "log10_prefactor": 12.4}, {"step": "SiCl2* + Cl* → SiCl3*", "rev-vdW-DF2": [-0.09, 0.25, 10.3, 10.8, 11.1], "r²SCAN+rVV10": [-0.09, 0.33, 9.4, 10.0, 10.5], "optB88-vdW": [-0.14, 0.22, 10.6, 11.0, 11.3], "RPBE": [-0.15, 0.29, 9.8, 10.4, 10.8], "bonds_at_the_saddle": "Si–Cl 3.01 Å", "log10_prefactor": 12.9}, {"step": "SiCl3* + Cl* → SiCl4*", "note": "Its top is the highest of several saddles.", "rev-vdW-DF2": [1.21, 1.47, -3.3, -0.5, 1.4], "r²SCAN+rVV10": [1.04, 1.39, -2.5, 0.1, 2.0], "optB88-vdW": [1.14, 1.47, -3.3, -0.5, 1.4], "RPBE": [0.78, 1.41, -2.6, 0.0, 1.9], "bonds_at_the_saddle": "Si–Cl 2.14 Å", "log10_prefactor": 12.4}, {"step": "SiCl4* → SiCl4(g)", "rev-vdW-DF2": [0.43, 0.43, 11.7, 12.3, 12.7], "r²SCAN+rVV10": [0.47, 0.47, 11.3, 11.9, 12.4], "optB88-vdW": [0.54, 0.54, 10.6, 11.3, 11.9], "RPBE": [-0.3, 0.0, 13.0, 13.1, 13.1], "log10_prefactor": 16.1}, {"step": "Mo* → Mo(s)", "reaction_energy_eV": {"rev-vdW-DF2": -1.19, "r²SCAN+rVV10": -1.27, "optB88-vdW": -1.19, "RPBE": -1.09}}]}, {"dose": "SiH4", "sum": "Mo(s) + 3 SiH4(g) → MoSi2(s) + 6 H2(g) + Si*", "steps": [{"step": "SiH4(g) → SiH4*", "times": "3", "rev-vdW-DF2": [-1.39, 0.0, 5.2, 5.1, 5.1], "r²SCAN+rVV10": [-1.52, 0.0, 5.2, 5.1, 5.1], "optB88-vdW": [-1.25, 0.0, 5.2, 5.1, 5.1], "RPBE": [-0.84, 0.0, 5.2, 5.1, 5.1]}, {"step": "SiH4* → SiH3* + H*", "times": "3", "rev-vdW-DF2": [0.13, 0.2, 11.7, 12.0, 12.2], "r²SCAN+rVV10": [0.06, 0.23, 11.3, 11.7, 12.0], "optB88-vdW": [0.25, 0.25, 10.9, 11.4, 11.7], "RPBE": [0.23, 0.23, 11.1, 11.5, 11.9], "bonds_at_the_saddle": "Si–H 2.41 Å", "log10_prefactor": 13.8}, {"step": "SiH3* → SiH2* + H*", "times": "3", "rev-vdW-DF2": [0.09, 0.1, 11.9, 12.1, 12.3], "r²SCAN+rVV10": [0.13, 0.13, 11.4, 11.7, 12.0], "optB88-vdW": [0.1, 0.1, 11.8, 12.0, 12.2], "RPBE": [0.14, 0.14, 11.3, 11.6, 11.9], "bonds_at_the_saddle": "Si–H 2.32 Å", "log10_prefactor": 13.0}, {"step": "SiH2* → SiH* + H*", "times": "3", "rev-vdW-DF2": [0.23, 0.23, 10.7, 11.2, 11.5], "r²SCAN+rVV10": [0.19, 0.19, 11.1, 11.5, 11.8], "optB88-vdW": [0.29, 0.29, 10.1, 10.6, 11.1], "RPBE": [0.28, 0.28, 10.1, 10.7, 11.1], "bonds_at_the_saddle": "Si–H 2.43 Å", "log10_prefactor": 13.2}, {"step": "SiH* → Si* + H*", "times": "3", "rev-vdW-DF2": [0.02, 0.29, 10.3, 10.8, 11.1], "r²SCAN+rVV10": [0.04, 0.39, 9.2, 9.9, 10.3], "optB88-vdW": [0.14, 0.35, 9.6, 10.2, 10.6], "RPBE": [0.16, 0.37, 9.5, 10.1, 10.5], "bonds_at_the_saddle": "Si–H 1.86 Å", "log10_prefactor": 13.3}, {"step": "3 Mo(s) + Si* → Mo3Si(s)", "times": "1/3", "reaction_energy_eV": {"rev-vdW-DF2": -0.87, "r²SCAN+rVV10": -1.03, "optB88-vdW": -0.8, "RPBE": -0.95}}, {"step": "5/4 Mo3Si(s) + Si* → 3/4 Mo5Si3(s)", "times": "4/15", "reaction_energy_eV": {"rev-vdW-DF2": -0.36, "r²SCAN+rVV10": -0.43, "optB88-vdW": -0.37, "RPBE": -0.46}}, {"step": "1/7 Mo5Si3(s) + Si* → 5/7 MoSi2(s)", "times": "7/5", "reaction_energy_eV": {"rev-vdW-DF2": -0.2, "r²SCAN+rVV10": -0.25, "optB88-vdW": -0.17, "RPBE": -0.26}}, {"step": "2 H* → H2*", "times": "6", "rev-vdW-DF2": [-0.2, 0.04, 13.0, 13.1, 13.1], "r²SCAN+rVV10": [-0.16, 0.1, 13.0, 13.1, 13.1], "optB88-vdW": [-0.27, 0.0, 13.0, 13.1, 13.1], "RPBE": [-0.3, 0.0, 13.0, 13.1, 13.1], "bonds_at_the_saddle": "H–H 1.39 Å", "log10_prefactor": 13.4}, {"step": "H2* → H2(g)", "times": "6", "rev-vdW-DF2": [0.38, 0.38, 11.6, 12.2, 12.5], "r²SCAN+rVV10": [0.45, 0.45, 10.9, 11.5, 12.0], "optB88-vdW": [0.32, 0.32, 12.2, 12.6, 12.9], "RPBE": [0.16, 0.16, 13.0, 13.1, 13.1], "log10_prefactor": 15.5}]}]}, "competing_reactions": {"fastest_steps_of_each_reactant_and_ligand": {"MoCl4*": [{"step": "MoCl4* → MoCl3* + Cl*, with no saddle by assumption", "values": "as above"}, {"step": "MoCl4* → MoCl3* + Cl*", "rev-vdW-DF2": [-0.46, 0.12, 11.7, 11.9, 12.1], "r²SCAN+rVV10": [-0.47, 0.12, 11.7, 11.9, 12.1], "optB88-vdW": [-0.4, 0.17, 11.1, 11.4, 11.7], "RPBE": [-0.43, 0.19, 10.9, 11.3, 11.5], "bonds_at_the_saddle": "Mo–Cl 2.88 Å", "log10_prefactor": 13.0}, {"step": "MoCl4* + Si* → MoCl3* + SiCl*", "rev-vdW-DF2": [-0.32, 0.56, 7.0, 8.1, 8.8], "r²SCAN+rVV10": [-0.39, 0.62, 6.4, 7.6, 8.4], "optB88-vdW": [-0.33, 0.57, 6.9, 8.0, 8.7], "RPBE": [-0.55, 0.41, 8.6, 9.4, 9.9], "bonds_at_the_saddle": "Mo–Cl 3.43 Å, Cl–Si 2.50 Å", "log10_prefactor": 13.0}, {"step": "MoCl4* → MoCl4(g)", "rev-vdW-DF2": [3.28, 3.28, -15.5, -9.6, -5.4], "r²SCAN+rVV10": [2.98, 2.98, -12.2, -6.9, -3.2], "optB88-vdW": [3.21, 3.21, -14.7, -9.0, -4.9], "RPBE": [1.45, 1.45, 4.1, 6.5, 8.3], "log10_prefactor": 19.3}], "SiH4*": [{"step": "SiH4* → SiH3* + H*", "values": "as above"}, {"step": "SiH4* → SiH4(g)", "rev-vdW-DF2": [1.39, 1.39, 2.0, 4.5, 6.2], "r²SCAN+rVV10": [1.52, 1.52, 0.7, 3.4, 5.3], "optB88-vdW": [1.25, 1.25, 3.5, 5.7, 7.3], "RPBE": [0.84, 0.84, 8.0, 9.4, 10.4], "log10_prefactor": 16.8}, {"step": "SiH4* + Cl* → SiH3* + HCl*", "rev-vdW-DF2": [1.0, 1.37, -0.2, 2.2, 3.9], "r²SCAN+rVV10": [0.96, 1.44, -1.0, 1.6, 3.4], "optB88-vdW": [1.08, 1.36, -0.1, 2.3, 4.0], "RPBE": [0.95, 1.38, -0.3, 2.1, 3.9], "bonds_at_the_saddle": "Si–H 2.09 Å, H–Cl 1.51 Å", "log10_prefactor": 14.3}]}, "the_precursor_alone": {"about": "One dose and purge of the precursor on the clean face at 400 °C, in rev-vdW-DF2's simulation.", "gases_given_off_less_taken_up_per_nm2": {"MoCl4(g)": -5.7, "SiCl4(g)": 3.8, "MoCl3(g)": 0.025}, "left_on_each_nm2": {"Cl*": 5.3, "MoCl3*": 0.68, "MoCl2*": 0.18}, "one_of_its_routes": "MoCl4(g) → Mo(s) + 4 Cl*", "steps": [{"step": "MoCl4(g) → MoCl4*", "values": "as above"}, {"step": "MoCl4* → MoCl3* + Cl*, with no saddle by assumption", "values": "as above"}, {"step": "MoCl3* → MoCl2* + Cl*", "values": "as above"}, {"step": "MoCl2* → MoCl* + Cl*", "values": "as above"}, {"step": "MoCl* → Mo* + Cl*", "values": "as above"}, {"step": "Mo* → Mo(s)", "values": "as above"}]}, "by_thermodynamics": {"about": "Each reactant's most favourable overall reaction by itself or with the film, whatever its rate, among the calculated solids and this network's gases, by rev-vdW-DF2's free energy at 300 °C.", "MoCl4": {"reaction": "1/5 Mo3Si(s) + MoCl4(g) → 8/5 MoCl2(s) + 1/5 SiCl4(g)", "electronic energy, and free energy at 200, 300 and 400 °C with each gas at 1 bar, in eV": {"rev-vdW-DF2": [-2.3, -1.29, -1.09, -0.89], "r²SCAN+rVV10": [-2.2, -1.19, -0.99, -0.8], "optB88-vdW": [-2.41, -1.4, -1.2, -1.01], "RPBE": [-1.04, -0.03, 0.17, 0.37]}, "agreement": "The functionals disagree on the sign at 300 °C, where they differ by up to 1.37 eV, or 159% of its mean size."}, "SiH4": {"reaction": "5/4 Mo3Si(s) + SiH4(g) → 3/4 Mo5Si3(s) + 2 H2(g)", "electronic energy, and free energy at 200, 300 and 400 °C with each gas at 1 bar, in eV": {"rev-vdW-DF2": [-0.94, -1.47, -1.57, -1.67], "r²SCAN+rVV10": [-0.94, -1.47, -1.57, -1.67], "optB88-vdW": [-0.76, -1.29, -1.38, -1.49], "RPBE": [-0.76, -1.28, -1.38, -1.49]}, "agreement": "The functionals agree on the sign at 300 °C, where they differ by up to 0.19 eV, or 13% of its mean size."}}, "decomposition_in_the_gas": {"method": "Single points in Gaussian bases in our DFT code, on PBE0-D3(BJ) structures, for the single steps that a search with the learned potential OrbMol-v2 found likeliest. Saddles have transition-state theory's rates, and bonds that break without one a ceiling, from rejoining at every collision. The rates are for 10 Pa of the vapour in 100 Pa of N2, and are forward ones alone, so less is lost where the products rejoin. Surfaces, chains and routes of several steps aren't counted, and can be far faster. Against 5 measured rates of silanes' and aluminium alkyls' eliminations at high pressure, the rates were off by a mean factor of 18.1 in ωB97M-V, 19.8 in PBE0-D3(BJ) and 86.0 in r²SCAN-D4. As free-energy barriers, in ωB97M-V, 8 differences between them of over 0.2 eV (0.68 on average) were 29% off, and 100% had the right sign. So ωB97M-V missed our pass mark (tenfold, with differences under 50% off and 85% right in sign). No transition metal's rate was checked, nor the slowing at low pressure. These rates aren't in the simulation.", "MoCl4": {"fastest_at_400_°C": "MoCl4 → MoCl3 + Cl", "log10 of a ceiling on the calculated channels' forward rate per second at 200, 300 and 400 °C": {"ωB97M-V": [-19.1, -13.3, -9.4], "PBE0-D3(BJ)": [-20.2, -14.2, -10.2], "r²SCAN-D4": [-22.6, -16.1, -11.7], "ωB97M(2)": [-20.0, -14.1, -10.0], "CCSD(T)": [-18.8, -13.1, -9.2]}}, "SiH4": {"fastest_at_400_°C": "SiH4 → SiH2 + H2", "doubts": ["This molecule is one of the check's. At 837 °C and high pressure, ωB97M-V's rate for single molecules is 7.4 times too slow."], "log10 of the calculated channels' forward rate per second at 200, 300 and 400 °C": {"ωB97M-V": [-13.9, -9.4, -6.3], "PBE0-D3(BJ)": [-14.8, -10.2, -6.9], "r²SCAN-D4": [-15.2, -10.5, -7.2], "ωB97M(2)": [-14.9, -10.2, -7.0], "CCSD(T)": [-14.4, -9.8, -6.7]}}}}, "simulated_growth": {"about": "Simulated every 25 °C. Growth is the metal's atoms a nm² in the last cycle, and counts from 0.15. It's unlimited, as in chemical vapour deposition, if it's over 30 or if a dose of the precursor by itself still deposits over a quarter as much after 200 to 1,900 s of it, on the shared steps, which lack any traps or routes that this cycle's add. That deposit may then still be changing, by tenfold or more. What one reactant deposits otherwise is named at about that share, and etching is a net loss of the metal. Such rates assume an endless supply of gas. Self-limited growth needn't be saturated, since the cycle may clear the residues that stop a reactant by itself. A window is where growth is self-limited, the metal's share of the deposit is within 9 at.% of the film's, the precursor doesn't go on depositing with its residues, and no foreign solid is named. One is named only if it's favoured at the end of every dose (in unlimited growth, of the precursor's), among the elements and the incomplete set of compounds, nearly all binary, that were calculated. The face also has to hold over one atom a nm² of each of its foreign elements, even if only in whole ligands, so a solid may be favoured within a window too. Of several, the one that gains most for each of its atoms is named, though another may be more stable. All four functionals put every checked deposition from a halide, a carbonyl or RuO4 too far uphill, by about half of its enthalpy's mean size, so a lack of growth, or etching, may be false even where they agree.", "doubt": "In rev-vdW-DF2 at 175 to 400 °C a dose converts or removes nearly all of the main solid in the one layer within reach, so with a deeper reach it might go on.", "rev-vdW-DF2": {"outcomes": {"50 °C": "no growth of Mo3Si", "75 to 150 °C": "self-limited growth, off the film's composition", "175 to 650 °C": "self-limited growth, off the film's composition; a dose converts or removes nearly all of the main solid within reach, so the amounts may depend on that assumed depth"}, "°C": [100, 150, 200, 250, 300, 350, 400], "Mo in a cycle": [3.4, 9.5, 18, 25, 25, 25, 24], "Si in a cycle": [6.7, 19, 36, 50, 50, 50, 49], "Mo from the precursor alone": [0.014, 0.011, 0.019, 0, 0, 0, -0.0062], "at_50_°C_where_the_cycles_give_no_growth": {"left_on_each_nm2": {"Si*": 17, "MoCl*": 5.1, "MoCl2*": 0.11}, "most_limiting_step": "MoCl* → Mo* + Cl*, in the dose and purge of SiH4. Its barrier on the bare face is 0.98 eV. Made ten times faster both ways, it raises the growth a few cycles later from 0.11 to 0.9, the most of 13 tried that pile up no residue. Over the last 20 of 200 more cycles the mean growth is 0.9 with that haste, and 0.11 without. It makes a bare adatom, which real growth may not need."}}, "r²SCAN+rVV10": {"outcomes": {"50 to 75 °C": "no growth of Mo3Si", "100 to 200 °C": "self-limited growth, off the film's composition", "225 to 650 °C": "self-limited growth, off the film's composition; a dose converts or removes nearly all of the main solid within reach, so the amounts may depend on that assumed depth"}, "°C": [100, 150, 200, 250, 300, 350, 400], "Mo in a cycle": [0.26, 3.6, 11, 19, 26, 26, 26], "Si in a cycle": [0.52, 7.2, 22, 38, 52, 52, 52], "Mo from the precursor alone": [0, 0, 0.019, 0.025, 0, -0.0056, -0.05], "at_75_°C_where_the_cycles_give_no_growth": {"left_on_each_nm2": {"Si*": 18, "MoCl*": 5.2, "MoCl2*": 0.089}, "most_limiting_step": "MoCl* → Mo* + Cl*, in the dose and purge of SiH4. Its barrier on the bare face is 1.10 eV. Made ten times faster both ways, it raises the growth a few cycles later from 0.023 to 0.22, the most of 12 tried that pile up no residue. Over the last 20 of 200 more cycles the mean growth is 0.22 with that haste, and 0.023 without. It makes a bare adatom, which real growth may not need."}}, "optB88-vdW": {"outcomes": {"50 °C": "no growth of Mo3Si", "75 to 150 °C": "self-limited growth, off the film's composition", "175 to 650 °C": "self-limited growth, off the film's composition; a dose converts or removes nearly all of the main solid within reach, so the amounts may depend on that assumed depth"}, "°C": [100, 150, 200, 250, 300, 350, 400], "Mo in a cycle": [3.2, 9.1, 16, 22, 22, 22, 22], "Si in a cycle": [6.5, 18, 33, 44, 44, 44, 43], "Mo from the precursor alone": [0, 0.012, 0.018, 0, 0, 0, -0.013], "at_50_°C_where_the_cycles_give_no_growth": {"left_on_each_nm2": {"Si*": 15, "MoCl*": 5.1, "MoCl2*": 0.12}, "most_limiting_step": "MoCl* → Mo* + Cl*, in the dose and purge of SiH4. Its barrier on the bare face is 0.98 eV. Made ten times faster both ways, it raises the growth a few cycles later from 0.095 to 0.79, the most of 14 tried that pile up no residue. Over the last 20 of 200 more cycles the mean growth is 0.79 with that haste, and 0.095 without. It makes a bare adatom, which real growth may not need."}}, "RPBE": {"outcomes": {"50 to 100 °C": "no growth of Mo3Si", "125 to 175 °C": "self-limited growth, off the film's composition", "200 to 450 °C": "self-limited growth, off the film's composition; a dose converts or removes nearly all of the main solid within reach, so the amounts may depend on that assumed depth", "475 to 650 °C": "etching; a dose converts or removes nearly all of the main solid within reach, so the amounts may depend on that assumed depth"}, "°C": [100, 150, 200, 250, 300, 350, 400], "Mo in a cycle": [0.056, 2.9, 8.6, 9.4, 9.5, 9.5, 9.1], "Si in a cycle": [0.11, 5.8, 17, 19, 19, 19, 18], "Mo from the precursor alone": [0, 0, 0, -0.008, -0.096, "etches all within reach", "etches all within reach"], "at_100_°C_where_the_cycles_give_no_growth": {"left_on_each_nm2": {"Si*": 11, "MoCl*": 5.2}, "most_limiting_step": "MoCl* → Mo* + Cl*, in the dose and purge of SiH4. Its barrier on the bare face is 1.15 eV. Made ten times faster both ways, it raises the growth a few cycles later from 0.056 to 0.54, the most of 14 tried that pile up no residue. Over the last 20 of 200 more cycles the mean growth is 0.54 with that haste, and 0.056 without. It makes a bare adatom, which real growth may not need."}}, "rev-vdW-DF2, if every adsorbate crowds every other": {"50 °C": "no growth of Mo3Si", "75 to 200 °C": "self-limited growth, off the film's composition", "225 to 650 °C": "self-limited growth, off the film's composition; a dose converts or removes nearly all of the main solid within reach, so the amounts may depend on that assumed depth"}, "rev-vdW-DF2, if a metal atom can join or leave the film with one halogen, as at a kink": {"50 to 650 °C": "self-limited growth, off the film's composition; a dose converts or removes nearly all of the main solid within reach, so the amounts may depend on that assumed depth"}}, "one_simulated_cycle": {"about": "Cycle 9 of rev-vdW-DF2's simulation at 250 °C, on each nm². Only the largest amounts are given.", "doses": [{"dose": "MoCl4", "gases_given_off_less_taken_up": {"MoCl4(g)": -25, "SiCl4(g)": 18, "SiCl2(g)": 9.0}, "left_after_its_purge": {"Cl*": 4.2, "MoCl3*": 1.2, "SiCl3*": 0.64, "MoCl2*": 0.084}, "change_in_solids": {"Mo(s)": 28, "MoSi2(s)": -5.0, "Mo3Si(s)": 0.3}}, {"dose": "SiH4", "gases_given_off_less_taken_up": {"H2(g)": 160, "SiH4(g)": -82, "SiCl2(g)": 4.2, "SiH3Cl(g)": 0.86, "SiH2Cl2(g)": 0.21, "HCl(g)": 0.07}, "left_after_its_purge": {"Si*": 18}, "change_in_solids": {"MoSi2(s)": 30, "Mo(s)": -28, "Mo3Si(s)": -0.3}}]}, "simulated_window_up_to_400_°C": {"rev-vdW-DF2": "none", "r²SCAN+rVV10": "none", "optB88-vdW": "none", "RPBE": "none", "agreement": "No functional has one.", "rev-vdW-DF2, if every adsorbate crowds every other": "none", "rev-vdW-DF2, if a metal atom can join or leave the film with one halogen, as at a kink": "none", "self-limited growth, without the window's other conditions": {"rev-vdW-DF2": "75 to 400 °C", "r²SCAN+rVV10": "100 to 400 °C", "optB88-vdW": "75 to 400 °C", "RPBE": "125 to 400 °C"}}}